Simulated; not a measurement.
{"formula": "Mg3Pd4Ag", "space_group": "R-3m", "property": "optical response and colour of a metal", "method": {"name": "r²SCAN", "program": "dft", "known_error": "In our tests on 21 metals, its reflectance near 633 nm missed the measured one by 4 percentage points in the median, but by 19 to 28 in copper, TiN and AuAl₂, and in an earlier test by 38 in VN."}, "notes": ["The spectrum is that of independent particles, without local fields or spin–orbit coupling. The free electrons' damping isn't calculated, but taken as 0.1 eV. The transitions between bands are smeared by 0.1 eV, and their lifetimes, which would smooth peaks and dips, are left out.", "A reflectance is a flat surface's at normal incidence, and the colour is that of its mirror reflection in daylight. They and ε are means over polarisations. The film is free-standing and has that mean ε, and the sunlight is AM1.5G. The sphere is far smaller than the wavelength, and a value for a range is a mean over photon energy.", "The lowest plasmon is taken as the first energy at which ε₁ rises through zero with an ε₂ under 2, or under 5 if that zero is sharp. The strongest peak of energy loss can lie far higher. Over 8 eV ε₁ often grazes zero, so the plasmon can be many eV wide, and another zero could have counted. Its energy hasn't been tested against measurement."], "values": {"unscreened_plasma_energy_of_free_electrons_eV": 6.11, "polarisation_of_plasmon_and_onset": "none, as they are those of the mean ε", "lowest_plasmon_eV": 14.3, "interband_onset_eV": null, "reflectance_percent": {"450 nm": 55, "550 nm": 60, "633 nm": 61, "650 nm": 63}, "permittivity_at_633_nm": {"ε1": -7.3, "ε2": 11}, "interband_ε2": {"0.5 eV": 76, "0.75 eV": 33, "1 eV": 18, "1.25 eV": 11, "1.5 eV": 11, "2 eV": 11, "3 eV": 7.0, "5 eV": 4.0}, "plasmonic_quality_−ε1/ε2_at_633_nm": 0.65, "colour_CIELAB": {"L*": 82, "a*": -1, "b*": 4, "C*": 4}, "sunlight_absorbed_by_an_opaque_piece_percent": 29, "daylight_through_a_10_nm_film_percent": 35, "width_of_hyperbolic_range_eV": 0.0, "absorption_of_a_small_sphere_in_water_um2_per_um3": {"400 to 700 nm": 28, "700 to 1350 nm": 4.8}, "mean_interband_ε2_from_800_to_2500_nm": 25}, "structure": {"cell": {"a": 4.46, "c": 21.892}, "sites": [["Mg", "3a", 0, 0, 0], ["Mg", "6c", 0, 0, 0.2471], ["Pd", "6c", 0, 0, 0.1215], ["Pd", "6c", 0, 0, 0.3726], ["Ag", "3b", 0, 0, 0.5]], "relaxed_in": "r²SCAN", "starting_structure": "a calculated one from the Alexandria database"}, "ground_state": {"method": "r²SCAN", "program": "dft", "energy_above_hull_meV_per_atom": 5, "magnetic_order": "none"}, "notes_on_the_results": {"notes": ["The mean ε₁ first rises through zero at 6.79 eV, but with an ε₂ of 2.2 that is too damped to count as a plasmon. With such a loss a zero counts only if its width is under a fifth of its energy, and this one's width is 5.86 eV. The lowest zero that is sharp, or has little loss, is the plasmon at 14.30 eV.", "The mean ε₂ of the transitions between bands is already over 1 at 0.3 eV, the lowest energy that is looked at, so no onset is given. A clear window, in which it stays under 1 just above the plasmon, is looked for only where the plasmon lies under 5 eV.", "The absorption of a small sphere of it in water has no strong, clear peak between 0.5 and 5 eV, but rises to 111 μm² per μm³ by 5 eV. The sphere's plasmon needs ε₁ near −3.5 and a small ε₂."]}, "run_times": {"this_property": ["r²SCAN single point with independent-particle optics (8 atoms, 500 k-points, 59 empty bands): 55 min on 4 vCPUs (AMD EPYC)."]}}